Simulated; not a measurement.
{"formula": "La3Pd2Au4", "space_group": "C2/m", "property": "optical response and colour of a metal", "method": {"name": "r²SCAN", "program": "dft", "known_error": "In our tests on 21 metals, its reflectance near 633 nm missed the measured one by 4 percentage points in the median, but by 19 to 28 in copper, TiN and AuAl₂, and in an earlier test by 38 in VN."}, "notes": ["The spectrum is that of independent particles, without local fields or spin–orbit coupling. The free electrons' damping isn't calculated, but taken as 0.1 eV. The transitions between bands are smeared by 0.1 eV, and their lifetimes, which would smooth peaks and dips, are left out.", "A reflectance is a flat surface's at normal incidence, and the colour is that of its mirror reflection in daylight. They and ε are means over polarisations. The film is free-standing and has that mean ε, and the sunlight is AM1.5G. The sphere is far smaller than the wavelength, and a value for a range is a mean over photon energy. The dip is the lowest clear local minimum from 390 to 750 nm, and its place is only rough.", "r²SCAN puts the filled d bands of Au too high, so any transitions from them begin too low, in a true metal by some tenths of an eV. r²SCAN misplaces the f levels of La, so the transitions from or to them are unreliable.", "The lowest plasmon is taken as the first energy at which ε₁ rises through zero with an ε₂ under 2, or under 5 if that zero is sharp. The strongest peak of energy loss can lie far higher. Over 8 eV ε₁ often grazes zero, so the plasmon can be many eV wide, and another zero could have counted. Its energy hasn't been tested against measurement."], "structure": {"cell": {"a": 11.596, "b": 4.376, "c": 9.379, "beta": 115.75}, "sites": [["La", "2a", 0, 0, 0], ["La", "4i", 0.3226, 0, 0.3496], ["Pd", "4i", 0.3888, 0, 0.7327], ["Au", "4i", 0.0337, 0, 0.374], ["Au", "4i", 0.2745, 0, 0.9288]], "relaxed_in": "r²SCAN", "starting_structure": "a calculated one from the Alexandria database"}, "values": {"unscreened_plasma_energy_of_free_electrons_eV": 3.94, "least_unscreened_plasma_energy_over_polarisations_eV": 3.42, "polarisation_of_plasmon_and_onset": "in the direction in which the crystal conducts best", "lowest_plasmon_eV": 11.07, "interband_onset_eV": null, "reflectance_percent": {"450 nm": 45, "550 nm": 36, "633 nm": 42, "650 nm": 45}, "permittivity_at_633_nm": {"ε1": -0.92, "ε2": 7.9}, "dip_in_reflectance": {"wavelength_nm": 580, "reflectance_percent": 34}, "interband_ε2": {"0.5 eV": 57, "0.75 eV": 35, "1 eV": 26, "1.25 eV": 21, "1.5 eV": 15, "2 eV": 7.5, "3 eV": 10, "5 eV": 7.5}, "plasmonic_quality_−ε1/ε2_at_633_nm": 0.12, "colour_CIELAB": {"L*": 68, "a*": 4, "b*": -8, "C*": 8}, "sunlight_absorbed_by_an_opaque_piece_percent": 45, "daylight_through_a_10_nm_film_percent": 42, "width_of_hyperbolic_range_eV": 0.0, "absorption_of_a_small_sphere_in_water_um2_per_um3": {"400 to 700 nm": 20, "700 to 1350 nm": 8.0}, "mean_interband_ε2_from_800_to_2500_nm": 28}, "ground_state": {"method": "r²SCAN", "program": "dft", "energy_above_hull_meV_per_atom": 24, "magnetic_order": "none"}, "notes_on_the_results": {"notes": ["The free electrons' plasma energy is 3.94 eV (4.2 along b, 4.1 at 15° from c and 3.4 at 41° from a). The plasmon is given for light polarised in the direction in which the crystal conducts best. That polarisation's ε₁ first rises through zero at 2.12 eV, but with an ε₂ of 8.4 that is too damped to count as a plasmon. The lowest zero that is sharp, or has little loss, is the plasmon at 11.07 eV.", "Up to 8 eV, the mean ε₂ of the transitions between bands has a local peak of 13 at 2.7 eV. For light polarised in the direction in which the crystal conducts best, the ε₂ of the transitions between bands is already over 1 at 0.3 eV, the lowest energy that is looked at, so no onset is given. A clear window, in which it stays under 1 just above the plasmon, is looked for only where the plasmon lies under 5 eV.", "At 633 nm, by axis, ε is −3.6 + 8.9i along b, −1.3 + 7.1i at 20° from c and 2.1 + 7.6i at 46° from a. Depending on the polarisation, the reflectance runs from 33 to 51%, a contrast of 18 points.", "Between 0.5 and 5 eV, a small sphere of it in water absorbs with its most prominent peak at 1.96 eV, where its cross-section for each volume is 23 μm² per μm³ and ε is −1.2 + 7.0i for the polarisation that absorbs most. By 5 eV that cross-section has risen further, to 62. The sphere's plasmon needs ε₁ near −3.5 and a small ε₂.", "From 4.19 eV to 5.19 eV, ε₁ is negative for one polarisation and positive for another, and that is the widest of several such stretches. But to count as hyperbolic it has to be larger in size than ε₂ in both, and no such range is 0.05 eV wide. Within that stretch it comes nearest at 5.00 eV, where ε is −2.1 + 6.9i along b and 1.0 + 7.1i at 18° from a."]}, "run_times": {"this_property": ["r²SCAN single point with independent-particle optics (9 atoms, 288 k-points, 181 bands, k·p interpolation between the k-points): 4.4 min on 4 vCPUs (AMD EPYC)."]}}